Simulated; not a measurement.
{"material": "Cmcm TiSi₂(010) on P6₃/mmc La(0001)", "family": "joints between two conductors", "design": {"substrate": "La", "film": "TiSi2 Cmcm", "fit": 1}, "method": "One abrupt interface between two stoichiometric slabs in vacuum, at 0 K, with the film strained to the substrate. Indices are on the axes of each space group's standard setting. Each crystal was relaxed beforehand in r²SCAN+rVV10 in VASP. The learned potential PET-MAD ranked its faces and endings, and with D3 chose the arrangement, and but for magnetic metals and some other magnets set the film's thinning and inner displacements and each slab's far face, which DFT holds as they are. r²SCAN+rVV10 in our DFT code (PAW, 480 eV, dipole correction) relaxed up to 6 Å on each side of the interface, and the same atoms of each slab alone, for up to three pairs of endings. The values are those of the pair with the highest work of separation less the cost of its two cuts, which is the potential's less what the bare slabs gain in DFT.", "check_against_measurements": {"summary": "The works were compared with published values for 30 pairs. The 6 pairs of solid elements, whose values rest on estimated surface energies, were 0.27 J/m² off (root mean square), but the 24 of a metal on a carbide, nitride or boride, mostly measured as liquid drops and then raised by 28% (the median by which the solid metals' calculated surface energies exceed their liquids' measured surface tensions), were 1.3 J/m² too high on average, and their differences hardly beat predicting none (1.15 against 1.26 J/m²). The work functions of 41 faces, nearly all of elements, were 0.31 eV off, and 0.11 eV too low on average. Works between other compounds, and the distance, are unchecked. About a fifth of the library was added after this comparison: most of its magnets, ordered alloys and semimetals, every crystal of over 24 atoms, and those with Pr, Nd or a noble gas.", "properties": {"work of separation": {"bar": "missed, with an error in a change of 1.18 J/m², against a bar of 0.45 and 1.44 for predicting no change", "least_change_taken_as_resolved": "1.45 J/m²"}, "contact potential": {"bar": "missed, with an error in a change of 0.41 eV, against a bar of 0.30 and 0.82 for predicting no change", "least_change_taken_as_resolved": "0.45 eV"}}}, "warnings": ["Nothing tests how far the two crystals would react in time, or whether this interface could be grown. Other faces, endings or oxygen contents can give very different values."], "caution": "Some of these results are doubtful; see the notes after them.", "substrate": {"formula": "La", "space_group": "P6_3/mmc", "lattice_lengths_A": [3.75, 3.75, 11.956], "face": "(0001)", "cells_in_the_ending": 1, "outer_planes_before_relaxing": "La, La at 3.0 Å", "bare_work_function_eV": 3.38}, "film": {"formula": "TiSi2", "space_group": "Cmcm", "lattice_lengths_A": [3.522, 13.501, 3.563], "face": "(010)", "cells_in_the_ending": 1, "outer_planes_before_relaxing": "Si₂, Ti at 2.0 Å, Si at 2.6 Å", "on_the_relaxed_bare_face": "each element's outermost atom lies at a depth of 0.0 Å for Si and 2.2 Å for Ti", "note": "The lattice lengths are the unstrained crystal's, and the bare levels the strained film's.", "bare_work_function_eV": 5.26}, "fit": "12 cells of TiSi₂(010) on 12 of La(0001), with [103] along [11-20], in 146.2 Å² and 192 atoms; the film is strained by +1.4% and −4.3% in the plane and +1.3% along its normal", "values": {"work_of_separation_J_per_m2": 3.24, "shortest_distance_across_A": 3.0, "contact_potential_eV": 1.88}, "standard_errors": {}, "definitions": {"work_of_separation_J_per_m2": "The energy to part the interface into two relaxed slabs, with the film still strained.", "shortest_distance_across_A": "The shortest distance between an atom of the substrate and one of the film.", "contact_potential_eV": "The film's work function less the substrate's, on the bare faces that join."}, "search": ["the learned potential PET-MAD, with D3's dispersion, relaxed 30 placings of 3 pairs of endings, and has a work of separation of 3.07 J/m² for this one", "La ends, before relaxing and in one cell of its face, in La, La at 3.0 Å", "TiSi₂ ends, before relaxing and in one cell of its face, in Si₂, Ti at 2.0 Å, Si at 2.6 Å"], "other_endings": ["in the same DFT with TiSi₂ ending in Si, Ti at 0.6 Å, Si₂ at 2.6 Å, which ranks 0.30 J/m² behind: contact potential +0.89 eV and work of separation 2.72 J/m², with a bare work function of 4.27 eV for TiSi₂ and Si–La nearest across (its joined cell's furthest atom, of La, moved 0.93 Å; less sure, for a rearranged bare slab)", "in the same DFT with TiSi₂ ending in Ti, Si at 0.6 Å, Si at 2.2 Å, Ti at 2.8 Å, which ranks 0.47 J/m² behind: contact potential +0.32 eV and work of separation 2.77 J/m², with a bare work function of 3.70 eV for TiSi₂ and Si–La nearest across (its joined cell's furthest atom, of La, moved 1.58 Å; less sure, for a rearranged joined cell, a rearranged bare slab and an unsettled relaxation)"], "bonding": "shortest distance across 3.00 Å (Si–La, the film's atom first); contacts within 1.17 times their covalent radii and 0.7 Å of both atoms' shortest: Si–La 32.8 per nm² at 3.00–3.12 Å", "structure": {"cell_A": [[-11.251, 0.0, 0.0], [3.75, -12.991, 0.0], [0.0, 0.0, 35.84]], "symbols": "La La La La La La La La La La La La La La La La La La La La La La La La La La La La La La La La La La La La La La La La La La La La La La La La Ti Si Si Ti Si Si Ti Si Si Ti Si Si Ti Si Si Ti Si Si Ti Si Si Ti Si Si Ti Si Si Ti Si Si Ti Si Si Ti Si Si Ti Si Si Ti Si Si Ti Si Si Ti Si Si Ti Si Si Ti Si Si Ti Si Si Ti Si Si Ti Si Si Ti Si Si Ti Si Si Ti Si Si Ti Si Si Ti Si Si Ti Si Si Ti Si Si Ti Si Si Ti Si Si Ti Si Si Ti Si Si Ti Si Si Ti Si Si Ti Si Si Ti Si Si Ti Si Si Ti Si Si Ti Si Si Ti Si Si Ti Si Si Ti Si Si Ti Si Si Ti Si Si Ti Si Si Ti Si Si Ti Si Si Ti Si Si", "substrate_atoms": 48, "positions_from_the_learned_potential_A": [[-5.62, -7.58, 6.55], [-5.61, -9.76, 9.32], [-5.22, -7.74, 12.33], [-6.2, -7.75, 15.27], [-7.5, -4.34, 6.55], [-7.49, -6.51, 9.32], [-7.84, -4.43, 12.38], [0.88, -5.56, 15.26], [-9.37, -1.09, 6.55], [-9.36, -3.26, 9.32], [-9.47, -0.91, 12.26], [-0.12, -2.28, 15.32], [-1.87, -7.58, 6.55], [-1.86, -9.76, 9.32], [-1.48, -7.66, 12.26], [-1.72, -9.87, 15.28], [-3.75, -4.34, 6.55], [-3.74, -6.51, 9.32], [-4.1, -4.62, 12.18], [-6.7, -4.51, 15.28], [-5.62, -1.09, 6.55], [-5.61, -3.26, 9.32], [-5.7, -1.46, 12.21], [-7.88, -1.25, 15.29], [-3.75, -10.83, 6.55], [-7.49, -0.01, 9.32], [-3.63, -11.15, 12.35], [-5.22, -11.09, 15.29], [1.88, -7.58, 6.55], [1.89, -9.76, 9.32], [-9.09, -7.37, 12.3], [1.68, -8.97, 15.31], [0.0, -4.34, 6.55], [0.01, -6.51, 9.32], [-0.35, -4.4, 12.22], [-2.58, -6.51, 15.27], [-1.87, -1.09, 6.55], [-1.86, -3.26, 9.32], [-1.99, -1.18, 12.14], [-3.41, -3.23, 15.33], [0.0, -10.83, 6.55], [-3.74, -0.01, 9.32], [0.15, -10.92, 12.17], [-4.46, -0.11, 15.32], [-7.5, -10.83, 6.55], [-11.24, -0.01, 9.32], [-7.44, -10.55, 12.17], [2.69, -12.08, 15.34], [-7.92, -1.23, 29.29], [-9.17, -3.39, 29.04], [-7.44, -2.85, 27.33], [-9.63, -1.77, 26.61], [-7.91, -1.23, 24.66], [-9.16, -3.39, 24.64], [-7.44, -2.85, 22.66], [-9.63, -1.77, 22.03], [-6.97, -4.48, 20.46], [-9.15, -3.4, 19.84], [-7.42, -2.87, 17.84], [-9.62, -1.78, 17.81], [-0.1, -2.31, 29.29], [-1.35, -4.48, 29.04], [0.37, -3.93, 27.33], [-1.82, -2.85, 26.61], [-0.1, -2.31, 24.66], [-1.35, -4.48, 24.64], [0.37, -3.93, 22.66], [-1.82, -2.85, 22.03], [0.84, -5.56, 20.46], [-1.34, -4.48, 19.85], [0.38, -3.94, 17.85], [-1.8, -2.84, 17.85], [-3.54, -3.4, 29.29], [-4.79, -5.56, 29.04], [-3.07, -5.02, 27.33], [-5.26, -3.93, 26.61], [-3.54, -3.39, 24.66], [-4.79, -5.56, 24.64], [-3.07, -5.02, 22.66], [-5.26, -3.94, 22.03], [-2.6, -6.65, 20.45], [-4.78, -5.57, 19.84], [-3.05, -5.01, 17.85], [-5.22, -3.93, 17.82], [-6.98, -4.48, 29.29], [-8.23, -6.64, 29.04], [-6.51, -6.1, 27.33], [-8.69, -5.02, 26.61], [-6.98, -4.48, 24.66], [-8.23, -6.64, 24.64], [-6.51, -6.1, 22.66], [-8.69, -5.02, 22.02], [-6.04, -7.72, 20.46], [-8.23, -6.65, 19.83], [-6.5, -6.11, 17.86], [-8.67, -5.02, 17.76], [0.84, -5.56, 29.29], [-0.41, -7.72, 29.04], [1.31, -7.18, 27.33], [-0.88, -6.1, 26.61], [0.84, -5.56, 24.66], [-0.41, -7.72, 24.64], [1.31, -7.18, 22.66], [-0.88, -6.1, 22.02], [1.77, -8.81, 20.47], [-0.42, -7.72, 19.84], [1.3, -7.19, 17.83], [-0.87, -6.1, 17.79], [-2.6, -6.64, 29.29], [-3.85, -8.81, 29.04], [-2.13, -8.27, 27.33], [-4.32, -7.18, 26.61], [-2.6, -6.64, 24.66], [-3.85, -8.81, 24.64], [-2.13, -8.27, 22.66], [-4.32, -7.18, 22.02], [-1.67, -9.88, 20.46], [-3.86, -8.81, 19.83], [-2.14, -8.25, 17.83], [-4.33, -7.18, 17.75], [-6.04, -7.73, 29.29], [-7.29, -9.89, 29.04], [-5.57, -9.35, 27.33], [-7.76, -8.27, 26.61], [-6.04, -7.72, 24.66], [-7.29, -9.89, 24.64], [-5.57, -9.35, 22.66], [-7.76, -8.26, 22.02], [-5.11, -10.97, 20.46], [-7.29, -9.89, 19.85], [-5.59, -9.35, 17.83], [-7.78, -8.28, 17.8], [1.77, -8.81, 29.29], [0.52, -10.97, 29.04], [2.24, -10.43, 27.33], [0.06, -9.35, 26.61], [1.77, -8.81, 24.66], [0.52, -10.97, 24.64], [2.24, -10.43, 22.66], [0.05, -9.35, 22.02], [2.71, -12.05, 20.47], [0.51, -10.97, 19.86], [2.23, -10.44, 17.88], [0.03, -9.36, 17.81], [-1.67, -9.89, 29.29], [-2.91, -12.06, 29.04], [-1.19, -11.51, 27.33], [-3.38, -10.43, 26.61], [-1.66, -9.89, 24.66], [-2.91, -12.05, 24.64], [-1.19, -11.51, 22.66], [-3.38, -10.43, 22.02], [-4.48, -0.15, 20.47], [-2.92, -12.06, 19.85], [-1.21, -11.51, 17.86], [-3.41, -10.44, 17.79], [-5.1, -10.97, 29.29], [-10.1, -0.15, 29.04], [-4.63, -12.6, 27.33], [-6.82, -11.51, 26.61], [-5.1, -10.97, 24.66], [-10.1, -0.14, 24.64], [-4.63, -12.6, 22.66], [-6.82, -11.51, 22.03], [-7.91, -1.23, 20.46], [-10.1, -0.15, 19.86], [-4.64, -12.61, 17.87], [-6.83, -11.52, 17.83], [2.71, -12.06, 29.29], [-2.29, -1.23, 29.04], [-0.57, -0.69, 27.33], [0.99, -12.6, 26.61], [2.71, -12.05, 24.66], [-2.29, -1.23, 24.64], [-0.57, -0.69, 22.66], [0.99, -12.59, 22.03], [-0.09, -2.32, 20.47], [-2.28, -1.23, 19.87], [-0.57, -0.69, 17.89], [0.99, -12.6, 17.83], [-4.48, -0.15, 29.29], [-5.73, -2.31, 29.04], [-4.01, -1.77, 27.33], [-6.19, -0.69, 26.61], [-4.48, -0.15, 24.66], [-5.73, -2.31, 24.64], [-4.01, -1.77, 22.66], [-6.2, -0.69, 22.03], [-3.53, -3.4, 20.47], [-5.72, -2.32, 19.85], [-4.0, -1.76, 17.89], [-6.2, -0.7, 17.81]], "relaxed_positions_A": [[-5.62, -7.58, 6.55], [-5.61, -9.76, 9.32], [-5.2, -7.86, 12.37], [-6.12, -7.67, 15.51], [-7.5, -4.34, 6.55], [-7.49, -6.51, 9.32], [-7.82, -4.32, 12.34], [0.92, -5.56, 15.5], [-9.37, -1.09, 6.55], [-9.36, -3.26, 9.32], [-9.58, -1.06, 12.34], [-0.1, -2.34, 15.52], [-1.87, -7.58, 6.55], [-1.86, -9.76, 9.32], [-1.4, -7.74, 12.31], [-1.63, -9.88, 15.5], [-3.75, -4.34, 6.55], [-3.74, -6.51, 9.32], [-4.09, -4.69, 12.3], [-6.84, -4.54, 15.52], [-5.62, -1.09, 6.55], [-5.61, -3.26, 9.32], [-5.6, -1.39, 12.44], [-7.87, -1.3, 15.51], [-3.75, -10.83, 6.55], [-7.49, -0.01, 9.32], [-3.46, -11.1, 12.35], [-5.15, -10.99, 15.49], [1.88, -7.58, 6.55], [1.89, -9.76, 9.32], [-9.14, -7.47, 12.45], [1.76, -8.92, 15.53], [0.0, -4.34, 6.55], [0.01, -6.51, 9.32], [-0.42, -4.53, 12.37], [-2.61, -6.57, 15.49], [-1.87, -1.09, 6.55], [-1.86, -3.26, 9.32], [-2.01, -1.31, 12.23], [-3.53, -3.29, 15.53], [0.0, -10.83, 6.55], [-3.74, -0.01, 9.32], [0.35, -10.97, 12.18], [-4.41, -0.06, 15.53], [-7.5, -10.83, 6.55], [-11.24, -0.01, 9.32], [-7.28, -10.55, 12.31], [2.65, -12.13, 15.5], [-7.9, -1.24, 29.51], [-9.15, -3.4, 29.26], [-7.43, -2.86, 27.55], [-9.62, -1.77, 26.83], [-7.9, -1.23, 24.88], [-9.15, -3.4, 24.86], [-7.43, -2.86, 22.88], [-9.62, -1.77, 22.24], [-6.96, -4.48, 20.67], [-9.14, -3.4, 20.07], [-7.42, -2.86, 18.05], [-9.61, -1.78, 17.99], [-0.09, -2.32, 29.51], [-1.34, -4.48, 29.26], [0.38, -3.94, 27.55], [-1.81, -2.86, 26.83], [-0.09, -2.32, 24.88], [-1.34, -4.48, 24.86], [0.38, -3.94, 22.88], [-1.8, -2.86, 22.25], [0.85, -5.56, 20.66], [-1.33, -4.48, 20.08], [0.39, -3.95, 18.06], [-1.8, -2.86, 18.01], [-3.53, -3.4, 29.51], [-4.78, -5.56, 29.26], [-3.06, -5.02, 27.55], [-5.24, -3.94, 26.83], [-3.53, -3.4, 24.88], [-4.78, -5.56, 24.86], [-3.06, -5.02, 22.88], [-5.24, -3.94, 22.25], [-2.59, -6.65, 20.66], [-4.77, -5.56, 20.08], [-3.05, -5.02, 18.04], [-5.23, -3.94, 18.01], [-6.97, -4.48, 29.51], [-8.22, -6.65, 29.26], [-6.5, -6.11, 27.55], [-8.68, -5.02, 26.83], [-6.97, -4.48, 24.88], [-8.21, -6.65, 24.86], [-6.49, -6.11, 22.88], [-8.68, -5.02, 22.24], [-6.03, -7.73, 20.67], [-8.21, -6.65, 20.07], [-6.49, -6.11, 18.09], [-8.67, -5.02, 17.99], [0.85, -5.57, 29.51], [-0.4, -7.73, 29.26], [1.32, -7.19, 27.55], [-0.87, -6.11, 26.83], [0.85, -5.56, 24.88], [-0.4, -7.73, 24.86], [1.32, -7.19, 22.88], [-0.87, -6.11, 22.24], [1.79, -8.81, 20.67], [-0.4, -7.73, 20.07], [1.32, -7.19, 18.04], [-0.86, -6.1, 17.98], [-2.59, -6.65, 29.51], [-3.84, -8.81, 29.26], [-2.12, -8.27, 27.55], [-4.31, -7.19, 26.83], [-2.59, -6.65, 24.88], [-3.84, -8.81, 24.86], [-2.12, -8.27, 22.88], [-4.3, -7.19, 22.24], [-1.65, -9.89, 20.66], [-3.84, -8.81, 20.06], [-2.12, -8.26, 18.03], [-4.31, -7.19, 17.97], [-6.03, -7.73, 29.51], [-7.28, -9.9, 29.26], [-5.56, -9.35, 27.55], [-7.74, -8.27, 26.83], [-6.03, -7.73, 24.88], [-7.28, -9.89, 24.86], [-5.56, -9.35, 22.88], [-7.74, -8.27, 22.24], [-5.09, -10.98, 20.66], [-7.28, -9.9, 20.07], [-5.56, -9.35, 18.02], [-7.75, -8.27, 18.0], [1.78, -8.81, 29.51], [0.53, -10.98, 29.26], [2.26, -10.44, 27.55], [0.07, -9.35, 26.83], [1.79, -8.81, 24.88], [0.54, -10.98, 24.86], [2.26, -10.44, 22.88], [0.07, -9.35, 22.24], [2.73, -12.06, 20.67], [0.53, -10.97, 20.08], [2.25, -10.45, 18.06], [0.06, -9.35, 18.01], [-1.65, -9.9, 29.51], [-2.9, -12.06, 29.26], [-1.18, -11.52, 27.55], [-3.37, -10.44, 26.83], [-1.65, -9.89, 24.88], [-2.9, -12.06, 24.86], [-1.18, -11.52, 22.88], [-3.37, -10.44, 22.24], [-4.46, -0.15, 20.67], [-2.9, -12.06, 20.07], [-1.19, -11.51, 18.06], [-3.38, -10.44, 17.97], [-5.09, -10.98, 29.51], [-10.09, -0.15, 29.26], [-4.62, -12.6, 27.55], [-6.81, -11.52, 26.83], [-5.09, -10.98, 24.88], [-10.09, -0.15, 24.86], [-4.62, -12.6, 22.88], [-6.8, -11.52, 22.24], [-7.9, -1.23, 20.66], [-10.09, -0.15, 20.07], [-4.62, -12.61, 18.04], [-6.81, -11.53, 17.98], [2.72, -12.06, 29.51], [-2.28, -1.23, 29.26], [-0.56, -0.69, 27.55], [1.01, -12.6, 26.83], [2.72, -12.06, 24.88], [-2.28, -1.23, 24.86], [-0.56, -0.69, 22.88], [1.01, -12.6, 22.25], [-0.08, -2.32, 20.67], [-2.27, -1.23, 20.08], [-0.55, -0.7, 18.06], [1.01, -12.6, 18.03], [-4.47, -0.15, 29.51], [-5.72, -2.32, 29.26], [-4.0, -1.77, 27.55], [-6.18, -0.69, 26.83], [-4.46, -0.15, 24.88], [-5.71, -2.32, 24.86], [-3.99, -1.77, 22.88], [-6.18, -0.69, 22.24], [-3.52, -3.4, 20.67], [-5.71, -2.31, 20.08], [-3.99, -1.76, 18.07], [-6.18, -0.69, 17.98]], "largest_force_eV_per_A": 0.126}, "notes_on_the_results": {"warnings": ["The joined cell has rearranged, moving an atom of La in La by 3.7 Å, and another search could end elsewhere.", "Alone, the slab of La has rearranged, moving an atom of La by 2.1 Å. Its bare levels are that slab's, and the work is measured against it.", "In the joined cell, through much of the slab of La, some distances between neighbours have changed by about 0.3 Å beyond any strain, so it may no longer have the structure that is named.", "Relaxation hadn't settled in the joined cell (0.13 eV/Å)."]}, "run_times": ["structure search with the learned potential PET-MAD and D3 (192 atoms): 362 s on 16 vCPUs (AMD EPYC).", "r²SCAN+rVV10 relaxation of a slab in our DFT code, 7 runs (48 to 192 atoms): 1,479 to 6,371 s each on 16 vCPUs (AMD EPYC, Intel Xeon).", "r²SCAN+rVV10 single point of a slab in our DFT code, 2 runs (192 atoms): 1,444 to 1,825 s each on 60 vCPUs (Intel Xeon).", "r²SCAN+rVV10 single point of a slab in our DFT code (48 atoms): 582 s on 16 vCPUs (Intel Xeon).", "r²SCAN+rVV10 relaxation of a slab in our DFT code, 5 runs (144 to 192 atoms): 121 to 4,072 s each on 16 vCPUs (Intel Xeon).", "r²SCAN+rVV10 single point of a slab in our DFT code, 3 runs (144 atoms): 181 to 440 s each on 16 vCPUs (AMD EPYC, Intel Xeon).", "r²SCAN+rVV10 single point of a slab in our DFT code (192 atoms): 460 s on 60 vCPUs (Intel Xeon)."]}